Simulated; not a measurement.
{"formula": "LuSn2", "space_group": "Cmcm", "property": "Raman spectrum", "method": {"name": "harmonic modes at Γ, from force constants by perturbation theory in r²SCAN", "program": "The DFT code, with our own scripts for the modes and their symmetries", "known_error": "In our tests on 8 metals, half of 23 measured Raman lines were met within 2.1%, but three were 13 to 15% off."}, "notes": ["The lines' areas aren't calculated.", "The k-points can move a metal's low modes far: in our tests a denser mesh raised one by half in one metal, and made a large imaginary one real in another.", "The values leave out spin–orbit coupling."], "caution": "Some of these results are doubtful; see the notes after them.", "values": {"lines_allowed_by_symmetry": 9, "strongest_line_cm-1": null, "strongest_line_percent_of_area": null, "strongest_line_efficiency_1e-9_per_cm_per_sr": null, "total_efficiency_1e-9_per_cm_per_sr": null, "lines": [{"frequency_cm-1": 62, "symmetry": "B1g", "kinetic_energy_and_motion": "Lu 55%, Sn 45%"}, {"frequency_cm-1": 81, "symmetry": "B3g", "kinetic_energy_and_motion": "Lu 83%, Sn 17%"}, {"frequency_cm-1": 84, "symmetry": "Ag", "kinetic_energy_and_motion": "Sn 100%"}, {"frequency_cm-1": 93, "symmetry": "Ag", "kinetic_energy_and_motion": "Lu 89%"}, {"frequency_cm-1": 127, "symmetry": "B1g", "kinetic_energy_and_motion": "Sn 93%"}, {"frequency_cm-1": 134, "symmetry": "B3g", "kinetic_energy_and_motion": "Sn 99%"}, {"frequency_cm-1": 138, "symmetry": "Ag", "kinetic_energy_and_motion": "Sn 89%"}, {"frequency_cm-1": 140, "symmetry": "B1g", "kinetic_energy_and_motion": "Sn 62%, Lu 38%"}, {"frequency_cm-1": 167, "symmetry": "B3g", "kinetic_energy_and_motion": "Sn 83%, Lu 17%"}], "optical_modes_by_where_symmetry_allows_them": {"Raman": "3Ag + 3B1g + 3B3g", "infrared": "2B1u + 2B2u + 2B3u"}}, "structure": {"cell": {"a": 4.326, "b": 16.143, "c": 4.295}, "sites": [["Lu", "4c", 0, 0.0992, 0.25], ["Sn", "4c", 0, 0.4365, 0.25], ["Sn", "4c", 0, 0.7495, 0.25]], "relaxed_in": "r²SCAN", "starting_structure": "a calculated one from the Materials Project"}, "ground_state": {"method": "r²SCAN", "program": "dft", "energy_above_hull_meV_per_atom": 0, "magnetic_order": "none"}, "notes_on_the_results": {"notes": ["In r²SCAN the crystal has no gap, so any laser would be in resonance.", "A separate calculation of its harmonic spectrum, by frozen waves, found no imaginary mode at its own wavevectors."]}, "run_times": {"this_property": ["r²SCAN DFPT Γ-point phonons with their ground state (6 atoms, 576 k-points): 14 min on 16 vCPUs (Intel Xeon)."]}}